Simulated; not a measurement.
{"formula": "CaLu2", "space_group": "Fd-3m", "property": "magnetic ground state among collinear orders", "method": {"name": "r²SCAN", "program": "dft", "known_error": "On metals with no moment on V to Ni or in an f shell in our tests, it told rightly whether a magnet has a net moment or is an antiferromagnet in 4 of 7, gave moments to 7 of 18 that have no magnetic order, and made weak magnets' moments several times too large. Its competing phases and elements may have used any of our builds. Put on one zero, their energies agreed within 0.13 meV per atom in nine of ten, but about one magnetic run in fifty ended in another state."}, "notes": ["The moments are spins alone, and a site's is that within a sphere whose radius is about 0.4 of its atom's shortest bond."], "caution": "Some of these results are doubtful; see the notes after them.", "values": {"magnetic_order": "ferromagnetic", "kind_of_order_is_decided_in_this_method": true, "net_moment_μB_per_formula_unit": 0.71, "magnetisation_T": 0.079, "site_moments_μB": {"Ca": 0.06, "Lu": 0.15}, "spin_polarisation_at_fermi_level_percent": -21, "list_of_orders": [{"order": "parallel spins", "energy_meV_per_magnetic_atom": 0}, {"order": "no moments", "energy_meV_per_magnetic_atom": 5.2}]}, "structure": {"origin_choice": 2, "cell": {"a": 9.404}, "sites": [["Ca", "8a", 0.125, 0.125, 0.125], ["Lu", "16d", 0.5, 0.5, 0.5]], "relaxed_in": "r²SCAN", "starting_structure": "a calculated one from the Open Quantum Materials Database"}, "ground_state": {"method": "r²SCAN", "program": "dft", "energy_above_hull_meV_per_atom": 238}, "notes_on_the_results": {"notes": ["By their coarse meshes of k-points, the list's energies can be several meV off.", "The polarisation is averaged over about 0.1 eV, and is negative since it favours the minority spin.", "DFT often gives a metal weak moments that the real one lacks, so this one's may not be real.", "This is the lowest state found from six collinear starts. The list's distances and energies, per Lu, are from rougher runs with fewer k-points, on the structure relaxed from parallel spins. With the two compared states relaxed and with the full k-points, the best other state lies 4.4 meV per Lu higher."]}}